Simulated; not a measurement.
{"formula": "SmPO4", "space_group": "P2_1/c", "property": "band gap", "method": {"name": "HSE06, without phonons or spin–orbit coupling", "program": "our DFT code"}, "notes": ["Real 4f levels can lie within the gap, and absorb light below it.", "Coordinates of k are in the reciprocal axes of the conventional cell.", "The remaining notes are on the crystal's structure and ground state.", "Sm is calculated as trivalent, with its 4f electrons held in the core, so their moment and levels are left out. Its PAW file is pslibrary's, regenerated with an added f projector that was set by agreement with VASP.", "Sm's empty 4f level may really lie below the conduction band, and narrow the gap."], "values": {"band_gap_eV": 7.59, "gap_type": "indirect", "valence_top_at": "zone-boundary point k = (0.5, 0, 0)", "conduction_bottom_at": "Γ", "least_direct_gap_eV": 7.64, "least_direct_gap_at": "Γ"}, "structure": {"cell": {"a": 6.35, "b": 6.899, "c": 8.049, "beta": 126.07}, "sites": [["Sm", "4e", 0.1846, 0.1559, 0.2824], ["P", "4e", 0.3104, 0.6615, 0.1975], ["O", "4e", 0.1183, 0.6656, 0.6174], ["O", "4e", 0.1878, 0.5034, 0.2501], ["O", "4e", 0.3396, 0.6025, 0.0277], ["O", "4e", 0.4097, 0.2109, 0.1223]], "relaxed_in": "r²SCAN", "starting_structure": "a measured one from the Crystallography Open Database"}, "ground_state": {"method": "r²SCAN", "program": "our DFT code", "energy_above_hull_meV_per_atom": 0, "band_gap_eV": 6.43, "magnetic_order_without_4f_moments": "none"}, "notes_on_the_results": {"on_the_method": {"known_error": "In our tests on 19 crystals other than halides to which it gave over 6 eV, HSE06 missed the measured gap, mostly an edge of absorption, by 0.65 eV on average, and was usually too narrow."}}, "run_times": {"this_property": ["Our DFT code, HSE06 single point with band energies (24 atoms, 3×3×3 k-mesh, bands at 9 k-points): 3.4 min on 16 vCPUs (AMD EPYC)."]}}